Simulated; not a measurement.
{"formula": "BaSr7Mo8O24", "space_group": "P2", "property": "relaxed structure and formation energy", "method": {"name": "r²SCAN+U (U = 2.7 eV on Mo)", "program": "our DFT code", "known_error": "On oxides and halides with a U in our tests, it missed measured formation enthalpies by 0.03 eV per atom and volumes by 1% on average. Its competing phases and elements may have used any of our builds. Put on one zero, their energies agreed within 0.13 meV per atom in nine of ten, but about one magnetic run in fifty ended in another state."}, "notes": ["A learned potential took the relaxation's first steps, and DFT finished it. No distortion of lower symmetry was looked for, except any that an order of spins or orbitals brings, so the crystal may be unstable against one.", "The hull is built from a list of measured and predicted phases of these elements, in the same method. Most of those were relaxed by a learned potential and then loosely by DFT, which in a few left the potential's cell as it was.", "The energies of the metals with a U, and of O₂, F₂ and Cl₂, each have a shift that is fitted to measured formation enthalpies.", "A label such as Sr1 counts that element's sites, in the structure's order.", "The formation energy is relative to bcc Ba, fcc Sr (ferromagnetic in r²SCAN, unlike the real metal; the moments lower that metal by about 8 meV per Sr atom), Mo's fitted energy and O₂'s fitted energy.", "In r²SCAN+U, our DFT code puts Mo₂O₃, of which our lists have no measured sample, 0.2 eV per Mo below a mixture of Mo and MoO₂, with the metal at its fitted energy. VASP, whose U acts on other orbitals, puts it 0.1 eV above. So the energy of a reaction in which trivalent Mo changes its valence is unsure by a few tenths of an eV per Mo, which can bear on the energy above the hull. The U also works against Mo–Mo bonds, and removes the pairs of MoO₂'s measured structure.", "The gap in r²SCAN+U may be too narrow, but a U on Mo or W can also open a gap in a crystal that is really a metal.", "r²SCAN+U can choose the wrong magnetic order, or give one to a crystal that really has none.", "With a U, an order of the d orbitals can distort a crystal far more than it really does."], "caution": "Some of these results are doubtful; see the notes after them.", "values": {"formation_energy_eV_per_atom": -2.634, "energy_above_hull_meV_per_atom": 3, "band_gap_eV": 0.99, "density_g_per_cm3": 6.1, "volume_Å3_per_atom": 12.95, "magnetic_order": "antiferromagnetic", "kind_of_order_is_decided_in_this_method": true, "net_moment_μB_per_formula_unit": 0.0, "dimensions_of_bonding": 3, "is_polar": true, "nearest_neighbours_Å": {"Mo–O": 1.98, "Sr–O": 2.55, "Ba–O": 2.75}, "neighbours": {"Ba": "12 O at 2.75 to 3.17 Å [BaO₁₂ cuboctahedron]", "Sr1, Sr2, Sr3, Sr4, Sr5 and Sr7": "12 O at 2.55 to 3.20 Å [SrO₁₂ cuboctahedron]", "Sr6": "12 O at 2.57 to 3.17 Å [SrO₁₂ cuboctahedron]", "Mo1, Mo2, Mo3 and Mo4": "6 O at 1.98 to 2.09 Å [MoO₆ octahedron]", "O1, O7 and O8": "2 Mo at 1.99 to 2.09 Å (168 to 169° apart), 3 Sr at 2.63 to 3.01 Å and 1 Ba at 2.75 to 2.81 Å", "O2 and O4": "2 Mo at 2.00 to 2.09 Å (162 to 164° apart), 3 Sr (2 at 2.57 to 2.83 and 1 at 3.17 to 3.19 Å) and 1 Ba at 2.80 to 2.96 Å", "O3": "2 Mo at 1.99 and 2.07 Å (162° apart) and 4 Sr (3 at 2.55 to 2.83 and 1 at 3.20 Å)", "O5, O6, O10, O11 and O12": "2 Mo at 1.98 to 2.08 Å (162 to 168° apart) and 4 Sr at 2.57 to 3.20 Å", "O9": "2 Mo at 2.01 and 2.09 Å (164° apart), 3 Sr (1 at 2.56, 1 at 2.79 and 1 at 2.83 Å) and 1 Ba at 3.17 Å"}, "shortest_distances_of_other_pairs_Å": {"Sr–Mo": 3.41, "Ba–Mo": 3.46, "Mo–Mo": 3.93, "Sr–Sr": 3.95, "Ba–Sr": 3.95}, "lowest_mixture_of_other_formulas": [{"formula": "SrMoO3", "space_group": "P-1", "share_of_atoms": 0.875, "formation_energy_eV_per_atom": -2.637, "structure_is_from": "the Materials Project"}, {"formula": "BaMoO3", "space_group": "P4/mmm", "share_of_atoms": 0.125, "formation_energy_eV_per_atom": -2.641, "structure_is_by_analogy": true}], "energy_above_that_mixture_meV_per_atom": 3}, "structure": {"cell": {"a": 7.892, "b": 8.129, "c": 8.077, "beta": 90.08}, "sites": [["Ba", "1a", 0, 0, 0], ["Sr", "1a", 0, 0.4987, 0], ["Sr", "1b", 0, 0.0047, 0.5], ["Sr", "1b", 0, 0.5002, 0.5], ["Sr", "1c", 0.5, 0.0134, 0], ["Sr", "1c", 0.5, 0.5113, 0], ["Sr", "1d", 0.5, 0.0168, 0.5], ["Sr", "1d", 0.5, 0.5193, 0.5], ["Mo", "2e", 0.2509, 0.2588, 0.2514], ["Mo", "2e", 0.2508, 0.2588, 0.7483], ["Mo", "2e", 0.251, 0.7567, 0.2511], ["Mo", "2e", 0.251, 0.7567, 0.7489], ["O", "2e", 0.0004, 0.2543, 0.7747], ["O", "2e", 0.0001, 0.7688, 0.7171], ["O", "2e", 0.22, 0.2345, 0.4953], ["O", "2e", 0.2208, 0.7302, 0.9948], ["O", "2e", 0.2404, 0.5125, 0.2746], ["O", "2e", 0.2409, 0.5036, 0.7248], ["O", "2e", 0.2654, 0.003, 0.2322], ["O", "2e", 0.2652, 0.013, 0.7682], ["O", "2e", 0.279, 0.2806, 0.005], ["O", "2e", 0.2851, 0.7793, 0.5051], ["O", "2e", 0.4996, 0.2688, 0.2814], ["O", "2e", 0.4999, 0.744, 0.2191]], "relaxed_in": "r²SCAN+U (U = 2.7 eV on Mo)", "before_relaxation": {"source": "a guess, made by putting other elements into another crystal's structure, and relaxing or resizing it with learned potentials", "space_group": "Pm-3m", "cell": {"a": 7.959}, "sites": [["Ba", "1a", 0, 0, 0], ["Sr", "1b", 0.5, 0.5, 0.5], ["Sr", "3c", 0, 0.5, 0.5], ["Sr", "3d", 0.5, 0, 0], ["Mo", "8g", 0.251, 0.251, 0.251], ["O", "12i", 0, 0.2531, 0.2531], ["O", "12j", 0.5, 0.2509, 0.2509]]}}, "notes_on_the_results": {"notes": ["The crystal's structure is within 0.1 Å of space group Pmm2.", "The crystal's relaxation began in space group Pm-3m with 40 atoms in the primitive cell, and didn't keep that symmetry.", "Through its 12 O, Ba shares faces with 6 Sr and 8 Mo, and corners with 12 Sr. Through its 12 O, each Sr shares faces with 0 to 2 Ba, 4 to 6 Sr and 8 Mo, and corners with 0 to 4 Ba and 8 to 12 Sr. Through its 6 O, each Mo shares faces with 1 Ba and 7 Sr, and corners with 6 Mo (Mo–O–Mo 162 to 169°).", "Another structure of this formula, one built by analogy with a form of BaSr₇Ti₈O₂₄, in space group Pmmm, lies 1 meV per atom above the crystal, which counts as a tie, and has nearly the same volume.", "Occupations of the d shells' natural orbitals, out of 1 for each spin, with U = 2.7 eV on Mo: Mo1, majority 0.97, 0.93, 0.38, 0.35, 0.32 and minority 0.33, 0.31, 0.25, 0.22, 0.19; Mo3, majority 0.97, 0.93, 0.37, 0.35, 0.32 and minority 0.32, 0.31, 0.25, 0.22, 0.18; Mo4, majority 0.97, 0.93, 0.38, 0.34, 0.32 and minority 0.33, 0.31, 0.25, 0.22, 0.19; Mo2, majority 0.97, 0.93, 0.38, 0.35, 0.32 and minority 0.32, 0.31, 0.26, 0.22, 0.18.", "The electrons with a U may settle in several states, and this is the lowest that a search found in this cell. The orbitals with a U have less symmetry than the starting structure, and the atoms were free to follow.", "Whether the band gap is direct is left open, since the calculated cell is nearly 8 copies of a smaller one, whose bands it folds together."]}, "run_times": {"relaxation_and_ground_state": ["The learned potential PET-MAD, first guess at the structure, which DFT may not use (40 atoms): 14 s on 4 vCPUs (AMD EPYC).", "Our DFT code, r²SCAN+U single point, 4 runs (40 atoms): from 16 s to 4.8 min (both of those: 3×3×3 k-mesh, spin-polarised) on 4 vCPUs, summing to 10 min.", "Our DFT code, r²SCAN+U single point, 128 runs: from 13 s (40 atoms, 16 k-points, spin-polarised, light settings) to 2.8 min (80 atoms, 18 k-points, spin-polarised, light settings) on 16 vCPUs, summing to 2.3 h.", "Our DFT code, r²SCAN+U search for the lowest filling of the orbitals, 3 runs (40 atoms, spin-polarised, light settings): from 35 s (8 k-points) to 16 min (2×2×2 k-mesh) on 16 vCPUs (AMD EPYC), summing to 21 min.", "Our DFT code, r²SCAN+U search for the lowest filling of the orbitals (40 atoms, 8 k-points, spin-polarised, light settings): 81 min on 4 vCPUs (Intel Xeon).", "Our DFT code, r²SCAN+U relaxation, 15 runs (40 atoms, spin-polarised): from 43 s (96 k-points, 2 steps) to 10 min (36 k-points, 10 steps) on 16 vCPUs, summing to 58 min.", "Our DFT code, r²SCAN+U single point with band energies, 2 runs (40 atoms, 90 k-points, spin-polarised): 2.1 min (bands at 46 k-points) and 6.2 min (bands at 79 k-points) on 16 vCPUs.", "Together these used 66 vCPU-hours."]}}